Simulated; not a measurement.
{"formula": "C3H9N3O2", "space_group": "P2_12_12_1", "property": "relaxed structure and formation energy", "method": {"name": "r²SCAN+rVV10", "program": "dft", "known_error": "On molecular and organic crystals with hydrogen in our tests, none with a Hubbard U, it put 14 formation energies 0.1 eV per atom below their measured enthalpies, and made volumes 5% too small, on average."}, "notes": ["A learned potential took the relaxation's first steps, and DFT finished it. No distortion of lower symmetry was looked for, except any that an order of spins or orbitals brings, so the crystal may be unstable against one.", "The hull is built from a list of measured and predicted phases of these elements, in the same method. Most of those were relaxed by a learned potential and then loosely by DFT, which in a few left the potential's cell as it was.", "The formation energy leaves out zero-point energy, which matters with so much hydrogen, and in our tests those of compounds rich in N–H bonds lay 0.06 to 0.19 eV per atom below their measured enthalpies.", "The cohesive energy is relative to free atoms, and not to free molecules.", "An organic compound can lie far above the hull and still keep, since its bonds change only over high barriers.", "The groups are judged by their atoms' distances, and leave out bonds to metals.", "A label such as C1 counts that element's sites, in the structure's order.", "The formation energy is relative to graphite, H₂ molecules, O₂ molecules and N₂ molecules.", "Our list of phases has no other structure of this formula, so none was compared.", "In a crystal of molecules, the gap in r²SCAN+rVV10 was typically 35 to 45% narrower than by G₀W₀ in our tests."], "structure": {"cell": {"a": 6.943, "b": 6.588, "c": 11.7}, "sites": [["C", "4a", 0.0334, -0.0035, 0.4012], ["C", "4a", 0.1078, 0.3294, 0.7791], ["C", "4a", 0.1494, 0.9064, 0.9736], ["H", "4a", 0.0347, 0.5749, 0.2617], ["H", "4a", 0.0567, 1.0099, 0.9255], ["H", "4a", 0.087, 0.8862, 0.0583], ["H", "4a", 0.1476, 0.2735, 0.6927], ["H", "4a", 0.1234, 0.9394, 0.5619], ["H", "4a", 0.1529, 0.7595, 0.9305], ["H", "4a", 0.1813, 0.3965, 0.9937], ["H", "4a", 0.2091, 0.1139, 0.2767], ["H", "4a", 0.2323, 0.3826, 0.1405], ["O", "4a", 0.0669, 0.8138, 0.6931], ["O", "4a", 0.2396, 0.4015, 0.8399], ["N", "4a", 0.075, 0.0629, 0.2968], ["N", "4a", 0.1385, 0.4137, 0.0769], ["N", "4a", 0.1583, 0.0125, 0.4871]], "relaxed_in": "r²SCAN+rVV10", "before_relaxation": {"source": "a calculated one from the Materials Project", "space_group": "P2_12_12_1", "cell": {"a": 7.005, "b": 7.385, "c": 12.077}, "sites": [["C", "4a", 0.0232, 0.0039, 0.4007], ["C", "4a", 0.0881, 0.3333, 0.7851], ["C", "4a", 0.16, 0.9042, 0.9688], ["H", "4a", 0.0539, 0.5815, 0.2563], ["H", "4a", 0.0643, 0.9902, 0.9192], ["H", "4a", 0.096, 0.8879, 0.051], ["H", "4a", 0.1181, 0.2878, 0.6988], ["H", "4a", 0.1249, 0.9431, 0.5542], ["H", "4a", 0.1697, 0.7701, 0.9298], ["H", "4a", 0.1799, 0.4044, 0.9928], ["H", "4a", 0.1919, 0.108, 0.2749], ["H", "4a", 0.2334, 0.3789, 0.1345], ["O", "4a", 0.0852, 0.8255, 0.683], ["O", "4a", 0.2288, 0.3882, 0.8416], ["N", "4a", 0.0584, 0.0662, 0.2987], ["N", "4a", 0.1488, 0.4332, 0.0745], ["N", "4a", 0.1529, 0.0149, 0.482]]}}, "values": {"formation_energy_eV_per_atom": -0.475, "energy_above_hull_meV_per_atom": 83, "cohesive_energy_eV_per_atom": 4.25, "band_gap_eV": 5.2, "gap_is_direct": true, "least_direct_gap_eV": 5.2, "density_g_per_cm3": 1.48, "volume_Å3_per_atom": 7.87, "magnetic_order": "none", "covalent_groups_of_non_metals_per_formula_unit": {"C2H8N3": 1, "CHO2": 1}, "dimensions_of_bonding": 0, "is_polar": false, "nearest_neighbours_Å": {"H–N": 1.01, "C–H": 1.09, "C–O": 1.25, "C–N": 1.33}, "neighbours": {"C1": "3 N (2 at 1.33 and 1 at 1.34 Å)", "C2": "1 H at 1.11 Å and 2 O at 1.25 and 1.26 Å (O–C–O 126°)", "C3": "3 H at 1.09 Å and 1 N at 1.45 Å", "H1, H5, H7, H8 and H9": "1 N at 1.01 to 1.03 Å, facing 1 O at 1.79 to 2.00 Å (N–H···O 144 to 179°)", "H2, H3, H4 and H6": "1 C at 1.09 to 1.11 Å", "O1 and O2": "1 C at 1.25 to 1.26 Å", "N1 and N2": "2 H at 1.01 to 1.03 Å (119 to 120° apart) and 1 C at 1.33 to 1.34 Å", "N3": "1 H at 1.03 Å and 2 C at 1.33 and 1.45 Å (C–N–C 123°)"}, "lowest_mixture_of_other_formulas": [{"formula": "NH4CH2O2N", "space_group": "Ibam", "share_of_atoms": 0.647, "formation_energy_eV_per_atom": -0.731, "structure_is_from": "the Materials Project"}, {"formula": "NH3", "space_group": "P2_13", "share_of_atoms": 0.235, "formation_energy_eV_per_atom": -0.365, "structure_is_from": "the Materials Project"}, {"formula": "C", "share_of_atoms": 0.118}], "energy_above_that_mixture_meV_per_atom": 83}, "notes_on_the_results": {"notes": ["The strongest bonds, judged by their lengths, form separate C₂H₈N₃ and HCO₂ groups, and the shortest contact between those is H–O at 1.79 Å. Between atoms other than H it is O–N at 2.82 Å.", "The relaxed crystal is itself among the listed phases, one from the Materials Project, and the Materials Project or the COD lists a sample in its space group.", "No moments survive from a start with parallel spins.", "The band gap is direct, at Γ."]}, "run_times": {"relaxation_and_ground_state": ["The learned potential PET-MAD, first guess at the structure, which DFT may not use (68 atoms): 30 s on 4 vCPUs (AMD EPYC).", "r²SCAN+rVV10 single point (68 atoms, 18 k-points, spin-polarised): 35 s on 16 vCPUs (AMD EPYC).", "r²SCAN+rVV10 relaxation, 3 runs (68 atoms): from 21 s (18 k-points, 2 steps) to 5.0 min (18 k-points, 29 steps) on 16 vCPUs (AMD EPYC), summing to 6.0 min.", "r²SCAN+rVV10 single point with band energies, 3 runs (68 atoms, 18 k-points): from 19 s (bands at 6 k-points) to 35 s (bands at 54 k-points) on 16 vCPUs (AMD EPYC), summing to 82 s.", "Together these used 2.1 vCPU-hours."]}}